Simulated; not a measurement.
{"formula": "Ca3AuN", "space_group": "Pm-3m", "property": "plasma frequency and Fermi velocity", "method": {"name": "r²SCAN", "program": "The DFT code and BoltzTraP2 26.3.1", "known_error": "In our tests on 28 metals, its plasma frequencies missed the measured ones by 13% in the median and were mostly too high, most of all in the magnets Fe and FeSn, at 1.7 and 2.6 times the measured."}, "notes": ["BoltzTraP2 interpolated the bands from 85 irreducible k-points. The sums over the Fermi surface are at 300 K, without spin–orbit coupling. The plasma frequency is Drude's, unscreened. All electrons are taken to have one mean free path λ, which isn't calculated. Correlations that make electrons heavier are left out."], "structure": {"cell": {"a": 4.804}, "sites": [["Ca", "3c", 0, 0.5, 0.5], ["Au", "1a", 0, 0, 0], ["N", "1b", 0.5, 0.5, 0.5]], "relaxed_in": "r²SCAN", "starting_structure": "a measured one from the Crystallography Open Database"}, "values": {"plasma_frequency_eV": 3.5, "rms_fermi_velocity_1e5_m_per_s": 4.66, "resistivity_times_mean_free_path_1e-16_ohm_m2": 20.7}, "ground_state": {"method": "r²SCAN", "program": "dft", "energy_above_hull_meV_per_atom": 34, "magnetic_order": "none"}, "notes_on_the_results": {"notes": ["The remaining notes are on the crystal's structure and ground state.", "Spin–orbit coupling takes the ground state's density of states at the Fermi level from 0.49 to 0.38 per eV per atom."]}, "run_times": {"this_property": ["r²SCAN single point with band energies, 3 runs (5 atoms, 500 k-points): from 7 s (bands at 40 k-points) to 12 s (bands at 320 k-points) on 4 vCPUs (AMD EPYC), summing to 29 s.", "BoltzTraP2, band interpolation and Boltzmann transport, 2 runs (5 atoms, 3 bands): 7 s (40 irreducible k-points) and 7 s (85 irreducible k-points) on 4 vCPUs (AMD EPYC).", "Together these used 2.9 vCPU-minutes."]}}